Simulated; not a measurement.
{"formula": "Ca5Au2Sn", "space_group": "I4/mcm", "property": "electric field gradients and quadrupole couplings", "method": {"name": "r²SCAN", "program": "dft", "known_error": "These runs use's own PAW data, which differ from the ground state's."}, "notes": ["The gradients are for atoms at rest. Vzz is the tensor's principal value of largest size. A coupling is the size of eQVzz/h, for the isotope's tabulated quadrupole moment Q (Stone, IAEA, INDC(NDS)-0833, 2021). A site's number counts its element's sites in the structure's order.", "Spin–orbit coupling is left out, which can move the gradients at and beside Au and Sn. In our tests it moved some heavy elements' by next to nothing, and Bi's in Bi₂Se₃ by over half."], "caution": "Some of these results are doubtful; see the notes after them.", "values": {"sites": {"Ca1": {"Vzz_1e21_V_per_m2": 1.38, "asymmetry": 0.0, "isotope": "43Ca", "quadrupole_coupling_size_MHz": 1.36, "highest_NQR_line_MHz": 0.291}, "Ca2": {"Vzz_1e21_V_per_m2": -0.65, "asymmetry": 0.62, "isotope": "43Ca", "quadrupole_coupling_size_MHz": 0.646, "highest_NQR_line_MHz": 0.133}, "Au": {"Vzz_1e21_V_per_m2": -12.3, "asymmetry": 0.22, "Vzz_axis": "at right angles to c (towards a neighbouring Au)", "isotope": "197Au", "quadrupole_coupling_size_MHz": 162, "highest_NQR_line_MHz": 81.8}, "Sn": {"Vzz_1e21_V_per_m2": 2.02, "asymmetry": 0.0}}}, "structure": {"cell": {"a": 7.948, "c": 14.763}, "sites": [["Ca", "4c", 0, 0, 0], ["Ca", "16l", 0.1732, 0.6732, 0.1403], ["Au", "8h", 0.3753, 0.8753, 0], ["Sn", "4a", 0, 0, 0.25]], "relaxed_in": "r²SCAN", "starting_structure": "a calculated one from the Alexandria database"}, "ground_state": {"method": "r²SCAN", "program": "dft", "energy_above_hull_meV_per_atom": 13, "magnetic_order": "none"}, "notes_on_the_results": {"notes": ["By Löwdin's projections in the DFT code, Au's d orbitals hold 9.69 electrons, and dxy + dx²−y² − (dxz + dyz)/2 − dz² is +0.01, with z along the axis of Vzz. These counts move charge from anions to cations, so they compare only between sites with like neighbours, and to about 0.03 electron. A positive imbalance makes Vzz more positive, but uneven p orbitals, which aren't counted, often outweigh it.", "The gradient at Au is less sure than the known error says. Those of linear gold(I) were 11 to 38% too small, and those of square-planar gold(III) up to 1.9 mm/s off, most of all where the measured one is near zero.", "At Ca1, Ca2 and Sn, a coarser mesh of k-points may change the gradient by up to a quarter, or by 0.04 × 10²¹ V/m² where it is small."]}, "run_times": {"this_property": ["r²SCAN single point with electric field gradients (16 atoms, 432 k-points): 2.2 min on 4 vCPUs (Intel Xeon).", "r²SCAN single point with electric field gradients on a coarser k-mesh as a check (16 atoms, 200 k-points): 2.2 min on 4 vCPUs (Intel Xeon).", "r²SCAN single point (16 atoms, 200 k-points): 27 s on 4 vCPUs (AMD EPYC).", "Together these used 19 vCPU-minutes."]}}